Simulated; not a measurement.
{"formula": "SnGe2Se3", "space_group": "P2_1/m", "property": "Mössbauer parameters", "of": {"nucleus": "119Sn"}, "method": {"name": "r²SCAN+rVV10", "program": "dft", "known_error": "In our tests its isomer shifts missed 27 measured ones by 0.12 mm/s on average, and its splittings were typically a quarter off, and too large for tin(II)."}, "notes": ["The parameters are for atoms at rest. Velocities are for the γ ray of 23.87 keV. The splitting has the sign of eQVzz, for the excited level's tabulated quadrupole moment Q of −132 mb (Stone, IAEA, INDC(NDS)-0833, 2021).", "The isomer shift is against CaSnO₃ or SnO₂, from the density at the nucleus by a straight line that is fitted to the measured shifts of 27 sites. How well it ranks similar crystals hasn't been tested.", "Spin–orbit coupling is left out, which can move the gradients at and beside Sn. In our tests it moved some heavy elements' by next to nothing, and Bi's in Bi₂Se₃ by over half."], "caution": "The crystal's structure or ground state is in some doubt; see the notes after the results.", "values": {"sites": {"Sn": {"isomer_shift_mm_per_s": 3.33, "quadrupole_splitting_mm_per_s": 0.99, "Vzz_1e21_V_per_m2": -11.2, "asymmetry": 0.62, "Vzz_axis": "at 51° to its shortest bond (to Se)"}}}, "structure": {"cell": {"a": 5.994, "b": 3.923, "c": 12.613, "beta": 81.78}, "sites": [["Sn", "2e", 0.0929, 0.25, 0.2585], ["Ge", "2e", 0.3339, 0.25, 0.9156], ["Ge", "2e", 0.3001, 0.25, 0.5908], ["Se", "2e", 0.5659, 0.25, 0.2195], ["Se", "2e", 0.7288, 0.25, 0.5422], ["Se", "2e", 0.9146, 0.25, 0.8932]], "relaxed_in": "r²SCAN+rVV10", "starting_structure": "a calculated one from the Alexandria database"}, "ground_state": {"method": "r²SCAN+rVV10", "program": "dft", "energy_above_hull_meV_per_atom": 42, "magnetic_order": "none"}, "notes_on_the_results": {"notes": ["By Löwdin's projections, Sn's valence shell holds 1.79 s and 1.84 p electrons, of which the p orbital along the axis of Vzz holds 0.70 electrons, and the two across it 0.57 each on average. These counts move charge from anions to cations, so they compare only between sites with like neighbours, and to about 0.03 electron. In our tests an imbalance of under 0.2 electron followed the gradient poorly. In a few test crystals an s electron was worth about +3.6 mm/s of shift, and a p electron −0.4.", "The remaining notes are on the crystal's structure and ground state.", "The crystal's relaxation moved far from the starting structure.", "At its size, the gap in r²SCAN+rVV10 is typically 20 to 40% too narrow, by our tests, and can be under half the real one."]}, "run_times": {"this_property": ["r²SCAN+rVV10 single point with electric field gradients (12 atoms, 140 k-points): 8 s on 16 vCPUs (AMD EPYC).", "r²SCAN+rVV10 single point (12 atoms, 140 k-points): 18 s on 16 vCPUs (Intel Xeon).", "Together these used 6.9 vCPU-minutes."]}}